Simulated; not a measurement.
{"formula": "Tl2MgTe2", "space_group": "Ibam", "property": "spin–orbit splittings at the band edges", "method": {"name": "r²SCAN with spin–orbit coupling", "program": "dft", "known_error": "In our tests on 11 semiconductors with no atom heavier than tellurium, r²SCAN's split-off energies were typically 5% under the measured ones (in Carrier and Wei, arXiv:cond-mat/0403409), while its gaps are usually too narrow, and its spin splittings have had only one test against measurement (Sakano et al., arXiv:1205.3005)."}, "notes": ["The bands, and so the gap, were made self-consistent with spin–orbit coupling, with no atom moved.", "The crystal has an inversion, which with time reversal keeps every level twofold, so no band's spins are split.", "Coordinates of k are in the reciprocal axes of the conventional cell.", "The remaining notes are on the crystal's structure and ground state.", "The gap in r²SCAN+rVV10 is typically 20 to 30% too narrow, by our tests.", "With spin–orbit coupling a gap in r²SCAN+rVV10 is usually too narrow, so it needn't be nearer the real one than the gap without."], "structure": {"cell": {"a": 7.181, "b": 13.88, "c": 6.901}, "sites": [["Tl", "8j", 0.1719, 0.3565, 0], ["Mg", "4a", 0, 0, 0.25], ["Te", "8j", 0.2117, 0.1156, 0]], "relaxed_in": "r²SCAN+rVV10", "starting_structure": "a calculated one from the Alexandria database"}, "values": {"r²SCAN_gap_without_the_coupling_eV": 1.58, "r²SCAN_gap_with_the_coupling_eV": 1.28, "valence_top_at": "near k = (0.43, 0.15, 0)", "conduction_bottom_at": "near k = (0.53, 0.01, 0.34)", "valence_spin_splitting_meV": 0, "valence_spin_splitting_coefficient_α_eV_Å": 0, "conduction_spin_splitting_meV": 0, "conduction_spin_splitting_coefficient_α_eV_Å": 0}, "ground_state": {"method": "r²SCAN+rVV10", "program": "dft", "energy_above_hull_meV_per_atom": 49, "magnetic_order": "none"}, "notes_on_the_results": {"notes": ["Without the coupling, neither edge is a threefold level that lies clear of the other bands, so no split-off energy is given."]}, "run_times": {"this_property": ["r²SCAN single point, 2 runs (10 atoms): 11 s (32 k-points) and 17 s (128 k-points) on 4 vCPUs (Intel Xeon).", "r²SCAN single point with band energies, 3 runs (10 atoms, 32 k-points): from 18 s (bands at 26 k-points) to 24 s (bands at 58 k-points) on 4 vCPUs (Intel Xeon), summing to 66 s.", "r²SCAN single point with band energies (10 atoms, 32 k-points, bands at 75 k-points): 5 s on 16 vCPUs (AMD EPYC).", "r²SCAN+SOC single point with band energies (10 atoms, 32 k-points, with a search for the band edges over many further k-points): 7 s on 16 vCPUs (AMD EPYC).", "Together these used 9.5 vCPU-minutes."]}}